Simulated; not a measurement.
{"formula": "IrCuB", "space_group": "Fdd2", "property": "Seebeck coefficient against doping and temperature", "of": {"carriers": "holes"}, "method": {"name": "Boltzmann equation at a constant relaxation time, on HSE06's bands with spin–orbit coupling, as our own script fitted them to its levels and r²SCAN's", "program": "The DFT code and BoltzTraP2 26.3.1", "known_error": "In our tests on five undoped semimetals at 300 K, it had the wrong sign in two, and missed the measured coefficients by 8 to 79 μV/K, while it gave another, Fe₂VAl, a false gap of about 1 eV. In later tests with the DFT code on ScAs and WSi₂, whose bands overlap by over 1 eV, it had the right signs, and missed their small coefficients by up to 7 μV/K. Our only test on a doped crystal whose bands overlap by over 0.1 eV in r²SCAN was Cu₃SbSe₄, which is really a semiconductor, and there it missed measured coefficients by up to 370 μV/K."}, "notes": ["Each mass is that of one parabolic band with as many holes and the same conductivity or Seebeck coefficient. Those are of the holes alone, and count the undoped crystal's own among them.", "The values without an axis are for grains of all orientations side by side.", "While one sign of carrier conducts, the coefficient depends on how the relaxation time changes with energy, and not on its length. The second set of values has scattering in proportion to the density of states, which in doped crystals missed measurements by more, nearly always falling short, and sometimes had the wrong sign. Among undoped semimetals it had the measured sign in CoSi, NbP, NbAs, TaAs and ScAs, but on r²SCAN's bands not in Fe₂VAl.", "Doping only moves the Fermi level in the static crystal's bands, which is crude at 10²¹ per cm³. Phonon drag and polarons are left out, and whether the crystal can be so doped or so heated isn't calculated."], "caution": "Some of these results are doubtful; see the notes after them.", "structure": {"cell": {"a": 8.678, "b": 9.938, "c": 6.507}, "sites": [["Ir", "16b", 0.0156, 0.1369, 0], ["Cu", "16b", 0.0853, 0.1145, 0.5873], ["B", "16b", 0.0594, 0.2322, 0.2734]], "relaxed_in": "r²SCAN", "starting_structure": "a measured one from the Crystallography Open Database"}, "values": {"seebeck_coefficient_microvolt_per_K": null}, "ground_state": {"method": "r²SCAN", "program": "dft", "energy_above_hull_meV_per_atom": 0, "magnetic_order": "none"}, "notes_on_the_results": {"notes": ["The interpolation misses further points by about 15 meV, which is more than our check allows. So the figures are only a guide, and aren't counted as this crystal's values.", "The bands are r²SCAN's, corrected by a fit to HSE06's own levels at 62 k-points. Near the edges the fit misses a point that is left out of it by about 28 meV, on average.", "The bands have an overlap of 0.75 eV, against an overlap of 0.67 eV in r²SCAN with spin–orbit coupling. A narrow gap or an overlap can change much with the method, and these results with it. HSE06 was made self-consistent on a thin k-mesh, which can widen a narrow gap by about 0.05 eV.", "Within 0.3 eV of their top, the valence bands have maxima at a point near k = (0.77, 0.01, 0.37) (4 valleys, with one spin) and at a point near k = (0.7, 0.01, 0.35) (4 valleys, with one spin, 0.02 eV lower). Here k is in the reciprocal axes of the conventional cell. Valleys with a barrier of under 15 meV between them count as one. Where the coupling parts the spins, a valley that is named for a point may lie beside it.", "BoltzTraP2 interpolated the bands from 836 k-points that symmetry leaves distinct, and misses further points in and around the overlap by about 15 meV.", "If the real crystal has a gap, even HSE06 may leave it too narrow or closed, since the structure was relaxed without one, which can move the bonds that set it.", "The undoped crystal's own electrons and holes change the coefficient by 10 μV/K or more up to 10²¹ per cm³ at 300 K, up to 10²¹ at 600 K and up to 10²¹ at 900 K, and the second set's often at heavier doping and lower temperature too. Those values hang on the overlap, and on giving electrons and holes the same relaxation time.", "The undoped values hang on the overlap, and the coefficient above all on the assumption that electrons and holes have the same relaxation time.", "The highest power factor is sought among the dopings of 10¹⁷ to 10²¹ per cm³ that give the coefficient the carriers' own sign, and leave the Fermi level within 0.5 eV of the overlap. At 300, 600 and 900 K it is still rising at one of those limits. At 300, 600 and 900 K its coefficient is under 100 μV/K in size, so the carriers' own conduction of heat would leave a poor thermoelectric."]}, "run_times": {"this_property": ["r²SCAN+SOC single point with band energies, 15 runs (12 atoms, 8×8×8 k-mesh): from 53 s (bands at 8 k-points) to 1.7 min (bands at 21 k-points) on 16 vCPUs, summing to 18 min.", "Gaussian-process model of a hybrid's correction to the bands, 5 runs: 4 to 5 s each on 4 vCPUs (AMD EPYC), summing to 21 s.", "HSE06+SOC single point with band energies, 4 runs (12 atoms, 3×3×3 k-mesh, light settings): from 6.2 min to 8.2 min (both of those: bands at 12 k-points) on 16 vCPUs (AMD EPYC), summing to 29 min.", "BoltzTraP2, band interpolation and Boltzmann transport (12 atoms, 18 bands, 836 irreducible k-points): 41 s on 4 vCPUs (AMD EPYC).", "BoltzTraP2, band interpolation and search for valleys (12 atoms, 18 bands, 836 irreducible k-points): 28 s on 4 vCPUs (AMD EPYC).", "Together these used 13 vCPU-hours."]}}